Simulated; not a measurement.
{"formula": "SrTiGeO5", "space_group": "P2_1/c", "property": "phonon spectrum", "method": {"name": "harmonic phonons by finite displacements in r²SCAN", "program": "The DFT code for the forces and phonopy 4.13 for the interpolation, with our own scripts for the force constants and sums", "known_error": "In our tests of r²SCAN on insulators without moments, the highest optical frequency at Γ, without any longitudinal shift, was typically 1.3% from the measured one (91 crystals) and the entropy at 298 K 1.2% (62), with nine in ten within about 6 and 4%, but one soft polar mode was 30% too low."}, "notes": ["The force constants are from frozen waves at 8 distinct wavevectors, on a superlattice that is at least 13 Å across.", "The LO–TO splitting is from Born charges and ε∞ found by perturbation theory with r²SCAN.", "The sums over the modes are given whether or not the crystal survives to each temperature, and leave out anharmonicity and thermal expansion.", "An instability between the calculated wavevectors could be missed, as could a weak one to a uniform strain.", "The Debye temperature is that of a Debye spectrum with the same mean frequency, and can lie far from the usual one, which rests on the sound waves.", "The dispersion's lines are in the reciprocal axes of the conventional cell, and run from Γ up to the wave that doubles the primitive cell. A point with * is interpolated, which is least sure for the lowest branches, and can make a real mode imaginary. At ζ = 0 the longitudinal modes have their shift for that direction. Only the lowest and the highest modes are listed, and … stands for the rest.", "Wavevectors q are in the reciprocal axes of the conventional cell.", "The remaining notes are on the crystal's structure and ground state.", "In a wide-gap oxide of Ti, V, Nb, Ta, Mo or W, the gap in r²SCAN is typically 0 to 15% below the measured edge of absorption, by our tests."], "values": {"has_imaginary_modes": false, "highest_frequency_cm-1": 883, "optical_frequencies_at_gamma_cm-1": [52, 66, 69, 90, 92, 106, 119, 126, 128, 136, 143, 145, 145, 147, 159, 161, 162, 179, 181, 189, 193, 200, 211, 212, 213, 227, 227, 229, 237, 241, 244, 246, 248, 258, 262, 266, 273, 277, 285, 285, 290, 291, 296, 304, 312, 321, 325, 325, 342, 343, 350, 356, 357, 374, 381, 385, 388, 407, 415, 416, 431, 432, 433, 434, 439, 446, 446, 468, 468, 471, 475, 512, 515, 524, 539, 664, 681, 684, 688, 695, 702, 712, 713, 718, 720, 733, 787, 792, 798, 815, 827, 871, 880], "frequencies_at_zone_boundary_cm-1": {"q = (0, 1/2, 0)": [31, 31, 59, 59, 78, 78, 99, 99, 121, 121, 127, 127, 136, 136, 143, 143, 159, 159, 161, 161, 179, 179, 184, 184, 194, 194, 216, 216, 223, 223, 225, 225, 236, 236, 246, 246, 250, 250, 285, 285, 290, 290, 298, 298, 302, 302, 312, 312, 322, 322, 337, 337, 359, 359, 367, 367, 378, 378, 387, 387, 415, 415, 432, 432, 436, 436, 442, 442, 455, 455, 464, 464, 483, 483, 510, 510, 545, 545, 672, 672, 691, 691, 705, 705, 718, 718, 725, 725, 790, 790, 801, 801, 823, 823, 876, 876], "q = (1/2, 1/2, 0)": [52, 52, 81, 81, 84, 84, 111, 111, 123, 123, 127, 127, 128, 128, 157, 157, 162, 162, 167, 167, 170, 170, 175, 175, 187, 187, 211, 211, 221, 221, 227, 227, 237, 237, 250, 250, 258, 258, 266, 266, 273, 273, 290, 290, 298, 298, 312, 312, 322, 322, 341, 341, 342, 342, 367, 367, 371, 371, 406, 406, 412, 412, 422, 422, 438, 438, 447, 447, 457, 457, 460, 460, 483, 483, 509, 509, 551, 551, 671, 671, 699, 699, 701, 701, 719, 719, 721, 721, 785, 785, 806, 806, 816, 816, 878, 878], "q = (1/2, 1/2, 1/2)": [55, 55, 82, 82, 108, 108, 112, 112, 120, 120, 125, 125, 134, 134, 147, 147, 154, 154, 172, 172, 180, 180, 191, 191, 198, 198, 213, 213, 235, 235, 248, 248, 250, 250, 263, 263, 264, 264, 277, 277, 283, 283, 293, 293, 306, 306, 313, 313, 326, 326, 346, 346, 364, 364, 365, 365, 375, 375, 388, 388, 407, 407, 413, 413, 428, 428, 440, 440, 451, 451, 454, 454, 499, 499, 508, 508, 651, 651, 663, 663, 678, 678, 701, 701, 715, 715, 730, 730, 787, 787, 792, 792, 847, 847, 873, 873], "q = (1/2, 0, 0)": [58, 59, 76, 78, 83, 86, 95, 102, 106, 108, 132, 141, 150, 152, 152, 155, 155, 158, 158, 164, 168, 178, 181, 184, 197, 199, 206, 209, 209, 213, 232, 234, 237, 241, 250, 251, 255, 255, 264, 270, 287, 288, 291, 299, 300, 301, 307, 318, 321, 327, 328, 332, 346, 346, 361, 362, 387, 387, 391, 400, 413, 413, 415, 424, 426, 430, 433, 436, 455, 462, 470, 479, 483, 489, 519, 522, 523, 554, 672, 674, 699, 700, 702, 704, 712, 717, 719, 726, 788, 791, 803, 803, 817, 818, 874, 880], "q = (1/2, 0, 1/2)": [59, 59, 81, 81, 94, 94, 111, 111, 121, 121, 124, 124, 144, 144, 145, 145, 157, 157, 171, 171, 184, 184, 188, 188, 210, 210, 215, 215, 228, 228, 241, 241, 244, 244, 256, 256, 266, 266, 274, 274, 291, 291, 305, 305, 310, 310, 318, 318, 325, 325, 354, 354, 361, 361, 367, 367, 374, 374, 391, 391, 403, 403, 409, 409, 426, 426, 433, 433, 451, 451, 456, 456, 497, 497, 509, 509, 652, 652, 658, 658, 682, 682, 705, 705, 711, 711, 730, 730, 790, 790, 794, 794, 859, 859, 862, 862], "q = (0, 0, 1/2)": [63, 63, 80, 80, 85, 85, 110, 110, 117, 117, 124, 124, 130, 130, 153, 153, 161, 161, 173, 173, 197, 197, 204, 204, 212, 212, 216, 216, 228, 228, 240, 240, 244, 244, 253, 253, 264, 264, 271, 271, 285, 285, 295, 295, 313, 313, 317, 317, 326, 326, 340, 340, 353, 353, 381, 381, 385, 385, 391, 391, 403, 403, 413, 413, 430, 430, 434, 434, 449, 449, 463, 463, 488, 488, 499, 499, 652, 652, 664, 664, 690, 690, 697, 697, 706, 706, 724, 724, 792, 792, 799, 799, 855, 855, 873, 873], "q = (0, 1/2, 1/2)": [77, 77, 79, 79, 101, 101, 102, 102, 127, 127, 132, 132, 144, 144, 144, 144, 161, 161, 164, 164, 182, 182, 184, 184, 222, 222, 223, 223, 233, 233, 235, 235, 242, 242, 246, 246, 268, 268, 271, 271, 288, 288, 296, 296, 309, 309, 312, 312, 332, 332, 333, 333, 368, 368, 369, 369, 386, 386, 394, 394, 399, 399, 408, 408, 435, 435, 440, 440, 452, 452, 461, 461, 492, 492, 496, 496, 655, 655, 660, 660, 690, 690, 693, 693, 715, 715, 720, 720, 794, 794, 796, 796, 860, 860, 865, 865]}, "dispersion_cm-1": {"(ζ, 0, 0)": {"ζ = 0": [0, 0, 0, 52, 66, 69, 93, 94, 106, 119, 126, 128, 136, 143, 145, 145, 147, "…", 811, 815, 827, 871, 880], "ζ = 1/4*": [37, 49, 62, 70, 72, 91, 101, 104, 112, 118, 122, 124, 129, 132, 146, "…", 810, 815, 823, 873, 880], "ζ = 1/2": [58, 59, 76, 78, 83, 86, 95, 102, 106, 108, 132, 141, 150, 152, 152, "…", 803, 817, 818, 874, 879]}, "(0, ζ, 0)": {"ζ = 0": [0, 0, 0, 52, 66, 69, 90, 93, 106, 119, 126, 128, 136, 143, 145, 145, 147, "…", 810, 815, 827, 873, 880], "ζ = 1/4*": [15, 34, 45, 66, 69, 72, 89, 90, 112, 116, 126, 129, 129, 141, 142, "…", 806, 818, 826, 874, 879], "ζ = 1/2": [31, 31, 59, 59, 78, 78, 99, 99, 121, 121, 127, 127, 136, 136, 143, 143, 159, 159, 161, 161, 179, 179, 184, 184, 194, 194, 216, 216, 223, 223, "…", 725, 725, 790, 790, 801, 801, 823, 823, 876, 876]}, "(0, 0, ζ)": {"ζ = 0": [0, 0, 0, 52, 66, 69, 92, 93, 106, 119, 126, 128, 136, 143, 145, 145, 154, "…", 815, 827, 845, 871, 880], "ζ = 1/4*": [32, 49, 70, 72, 74, 80, 97, 104, 112, 115, 123, 127, 132, 145, 145, "…", 807, 831, 856, 874, 881], "ζ = 1/2": [63, 63, 80, 80, 85, 85, 110, 110, 117, 117, 124, 124, 130, 130, 153, 153, 161, 161, 173, 173, 197, 197, 204, 204, 212, 212, 216, 216, 228, 228, "…", 724, 724, 792, 792, 799, 799, 855, 855, 873, 873]}}, "density_of_states": {"bin_width_cm-1": 50, "percent_of_modes": [1, 6, 10, 9, 11, 10, 9, 8, 9, 5, 3, 1, 1, 5, 6, 3, 3, 2]}, "mean_frequency_cm-1": 371, "mean_frequency_by_element_cm-1": {"Sr": 141, "Ti": 306, "Ge": 300, "O": 445}, "debye_temperature_of_the_mean_frequency_K": 713, "widest_gap_cm-1": 49, "branch_groups": [{"branches": 88, "range_cm-1": [0, 735], "kinetic_energy_percent": {"O": 60, "Sr": 14, "Ge": 13, "Ti": 13}}, {"branches": 8, "range_cm-1": [784, 883], "kinetic_energy_percent": {"O": 92}}], "zero_point_energy_meV_per_atom": 69.1, "vibrational_free_energy_meV_per_atom": {"50 K": 69, "100 K": 67, "200 K": 59, "298 K": 42, "600 K": -42, "1000 K": -210}, "vibrational_entropy_J_per_K_mol_atoms": {"50 K": 1.2, "100 K": 4.6, "200 K": 12.4, "298 K": 19.1, "600 K": 33.9, "1000 K": 46.0}, "isochoric_heat_capacity_J_per_K_mol_atoms": {"50 K": 2.7, "100 K": 7.7, "200 K": 14.9, "298 K": 18.8, "600 K": 22.9, "1000 K": 24.2}, "isochoric_specific_heat_at_298_K_J_per_g_K": 0.521, "mean_on_site_force_constant_N_per_m": {"Sr": 131, "Ti": 333, "Ge": 562, "O": 231}, "rms_displacement_along_one_axis_at_298_K_Å": {"Sr": 0.093, "Ti": 0.07, "Ge": 0.064, "O": 0.086}, "rms_displacement_along_one_axis_at_0_K_Å": {"Sr": 0.042, "Ti": 0.04, "Ge": 0.034, "O": 0.057}, "rms_displacement_by_axis_at_298_K_Å": {"Sr": {"a": 0.099, "b": 0.07, "c": 0.121}, "Ti": {"a": 0.073, "b": 0.068, "c": 0.068}, "Ge": {"a": 0.062, "b": 0.061, "c": 0.069}, "O": {"a": 0.089, "b": 0.08, "c": 0.092}}}, "structure": {"cell": {"a": 6.801, "b": 9.08, "c": 7.228, "beta": 113.48}, "sites": [["Sr", "4e", 0.2529, 0.0792, 0.2453], ["Ti", "4e", 0.2491, 0.7476, 0.988], ["Ge", "4e", 0.2489, 0.0635, 0.7482], ["O", "4e", 0.0546, 0.1842, 0.5843], ["O", "4e", 0.1499, 0.5457, 0.393], ["O", "4e", 0.2516, 0.6911, 0.7504], ["O", "4e", 0.3461, 0.5439, 0.1008], ["O", "4e", 0.4438, 0.1819, 0.9162]], "relaxed_in": "r²SCAN", "starting_structure": "a calculated one from the Materials Project"}, "ground_state": {"method": "r²SCAN", "program": "dft", "energy_above_hull_meV_per_atom": 0, "magnetic_order": "none"}, "notes_on_the_results": {"notes": ["The optical frequencies at Γ are without the shift of the longitudinal modes, which takes none above the highest.", "The zone's boundary is listed only where a wave doubles the cell. The softest mode there has 54% of its kinetic energy on Sr, 20% on O, 13% on Ge and 13% on Ti, and moves the atoms mostly along c. Sr moves furthest."]}, "run_times": {"this_property": ["r²SCAN single point, 217 runs: from 17 s (32 atoms, 48 k-points) to 73 s (64 atoms, 24 k-points) on 16 vCPUs, summing to 2.5 h.", "r²SCAN DFPT permittivity and Born charges with their ground state (32 atoms, 24 k-points, further k-points of its own for the field's response): 62 s on 16 vCPUs (AMD EPYC).", "phonopy, phonon spectrum and thermal properties from given force constants (32 atoms): 11 s on 4 vCPUs (AMD EPYC).", "phonopy, phonon density of states from given force constants (32 atoms): 4 s on 4 vCPUs (AMD EPYC).", "phonopy, phonon dispersion from given force constants (32 atoms): 2 s on 4 vCPUs (AMD EPYC).", "Together these used 40 vCPU-hours."]}}